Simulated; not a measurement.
{"formula": "Sr2YSbO6", "space_group": "P2_1/c", "property": "point defect", "of": {"defect": "Er on Y's site"}, "method": {"name": "r²SCAN supercell at one k-point, searched from several starting structures in PBEsol, corrected for its size, and set against HSE06's band edges, with the 4f electrons of Er held in the core, as many as Er³⁺ has", "program": "VASP 6.6.1, with our DFT code for the band edges and the permittivity, and pydefect 0.10.1 for the correction", "known_error": "This sort of defect wasn't checked systematically, but donors' levels deeper than 0.1 eV were 0.4 eV from measured ones on average, and anion vacancies' 0.6 eV; any level at which the 4f shell of Er gains or loses an electron is missing, and so is any charge that needs one; formation energies were 0.5 eV off for Schottky and Frenkel pairs, nearly all in halides, and a like calculation of neutral oxygen vacancies was 0.8 eV off."}, "notes": ["Charges from +4 to −2 were calculated, in a supercell of 80 atoms whose images lie 11.6 Å apart. There, at one mean-value k-point, away from Γ, VASP relaxed 23 defect structures with PBEsol, and then, with r²SCAN, the best at each charge that the defect held. A relaxation stops, often at its first step in the second functional, once it is predicted to gain under 4 meV more in the first or 8 meV in the second, and that gain is counted. One that runs out of steps may have up to 50 meV left. The size correction (after Kumagai and Oba) uses a static permittivity of 15.4 to 17.5 by axis.", "The 4f electrons of Er are held in the core, so any band edge, level or trapping that they would bring is left out.", "O₂ is taken as no richer than at 1000 K and 1 bar, and all else is at 0 K.", "An electron that might trap itself beside it wasn't sought. This Er has no valence electron left to give once the defect's charge is 0, so at +2 the further holes are on the host's atoms. Only the nearest neighbours are listed, so longer bonds may be left out. HSE06 often makes so wide a gap too narrow, by a few tenths of an eV or, in the widest, by over 2 eV, so levels may lie further from one edge or both than is given, and one just inside the true gap may be missed. The edges' error also passes into the formation energies of charged states, and of those with a shallow or localised carrier.", "The remaining notes are on the crystal's structure and ground state.", "The gap in r²SCAN is typically 20 to 30% too narrow, by our tests."], "caution": "Some of these results are doubtful; see the notes after them.", "structure": {"cell": {"a": 5.814, "b": 5.865, "c": 10.07, "beta": 125.03}, "sites": [["Sr", "4e", 0.2583, 0.0328, 0.7505], ["Y", "2a", 0, 0, 0], ["Sb", "2d", 0.5, 0, 0.5], ["O", "4e", 0.1893, 0.0201, 0.2651], ["O", "4e", 0.2683, 0.7008, 0.039], ["O", "4e", 0.3438, 0.228, 0.0414]], "relaxed_in": "r²SCAN", "starting_structure": "a calculated one from the Materials Project"}, "values": {"host_band_gap_eV": 5.77, "stable_charges": [0], "further_charges_may_be_stable": true, "transition_levels": [], "formation_energy_with_fermi_level_at_valence_band_top_eV": {"0": 0.09}, "formation_energy_with_fermi_level_in_mid_gap_eV": 0.09, "growth_for_these_energies": {"favours_the_defect": "most", "chemical_potentials_from_elements_at_0_K_eV": {"Er": -5.35, "Y": -5.02}, "in_equilibrium_with": ["solid Sr₂ErSbO₆ (structure by analogy)"]}}, "ground_state": {"method": "r²SCAN", "program": "our DFT code", "energy_above_hull_meV_per_atom": 0, "magnetic_order": "none"}, "notes_on_the_results": {"notes": ["Aligned by the mean electrostatic potential, HSE06's valence-band top lies 0.80 eV below r²SCAN's, and its conduction-band bottom 0.23 eV above r²SCAN's, whose gap is 4.74 eV with the supercell's settings. These values leave out spin–orbit coupling, which hardly changes the ground state's gap. Unless it is said below, a deep level stays put while those edges move, so its depth changes by that edge's shift.", "The charges' crossing (+2/0) lies 0.37 eV above the valence-band top.", "At a charge of 0, it has 6 O at 2.21 Å, where Y had 6 O at 2.23 Å. At a charge of +2, it has 6 O at 2.09 to 2.31 Å, where Y had 6 O at 2.23 Å, and one O atom has moved 1.4 Å off its site, and two O have formed a bond of 1.52 Å. At a charge of −2, it has 6 O at 2.09 to 2.24 Å, where Y had 6 O at 2.23 Å. At a charge of +1 the defect has the localised hole. It is shared by two O, which close from 2.80 to 2.47 Å and hold 48% and 37% of its orbital.", "The following capture's numbers are only for information, and aren't settled, since the energy of one of its two charges isn't. At a charge of −2 the defect can capture a hole from the valence-band top, which frees 4.90 eV. The atoms then move, by 4.1 amu^½ Å in mass-weighted distance, and give 1.18 eV to phonons, so the emission peaks at 3.72 eV. Of that relaxation, 0.29 eV is the correction for the cell's size, mostly for the ions' polarisation beyond it. The motion and its forces are only those within the cell. By the forces that set off that motion, the phonons' mean energy is 70 meV, and so the Huang–Rhys factor is 17. That makes the band 0.67 eV wide at half its height in the cold, and 0.72 eV at 300 K. The two states' parabolas cross 2.9 eV up, which is the classical barrier to capture without light. Any error in HSE06's gap passes into these energies. This capture is at the level (−1/−2), 4.90 eV above the valence-band top and 0.88 eV below the conduction-band bottom. That isn't among the levels above, since the state at a charge of −1 misses being stable by 0.32 eV where it comes nearest. In that state, with one unpaired electron, it has 6 O at 2.16 to 2.22 Å, where Y had 6 O at 2.23 Å.", "At a charge of −2, but for the move of the conduction-band bottom to HSE06's, electrons are bound hardly more deeply than in the perfect crystal, if at all, and may lie on the host. So that charge isn't counted. A hole traps itself beside it by 0.68 eV, and in the perfect crystal by 0.66 eV, so the defect hardly binds it, and the energy and levels at a charge of +1 aren't counted. Whether a charge more positive than 0 is stable isn't known, since that turns on an energy that this method can't give. Whether a charge more negative than 0 is stable isn't known, since that turns on an energy that this method can't give.", "These numbers aren't settled, and are only for information. With the Fermi level at the valence-band top, the formation energy came out at −0.65 eV at a charge of +2, −0.59 eV at +1, 5.63 eV at −1 and 10.53 eV at −2. A localised carrier's energy is from an orbital of the distorted cell without it, and moves with its band edge from r²SCAN to HSE06. Counted from the valence-band top, the runs put the level (+2/+1) at 0.06 eV, the level (+1/0) at 0.68 eV and the level (0/−2) at 5.22 eV.", "The remaining notes are on the crystal's structure and ground state.", "Learned potentials relaxed some other structures of this formula and put them higher, and DFT didn't calculate them, so one may still be lower."]}, "run_times": {"this_property": ["Our DFT code, r²SCAN single point (20 atoms, 36 k-points): 12 s on 4 vCPUs (AMD EPYC).", "Our DFT code, HSE06 single point with band energies (20 atoms, 24 k-points, bands at 4 k-points): 97 s on 16 vCPUs (AMD EPYC).", "Our DFT code, r²SCAN single point with band energies (20 atoms, 64 k-points, bands at 4 k-points): 16 s on 4 vCPUs (AMD EPYC).", "Our DFT code, r²SCAN DFPT Γ-point phonons, permittivity and Born charges with their ground state (20 atoms, 36 k-points, further k-points of its own for the field's response): 40 s on 16 vCPUs (AMD EPYC).", "pydefect, finite-size charge corrections, 28 runs: 2 to 4 s each on 4 vCPUs, summing to 82 s.", "Its runs, timed or not, include those on the perfect crystal, and any on an element, but not those behind its hull of competing phases."]}}